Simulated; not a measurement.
{"material": "amorphous Al₅₀Sr₃₂Ti₁₈ oxide", "nominal_atomic_percent": {"Al": 20.58, "O": 58.85, "Sr": 13.17, "Ti": 7.41}, "how_its_cells_were_made": "The learned potential PET-MAD-S 1.6 cooled 6 melts of about 97 atoms (starting temperature 3400 to 4200 K) at 75 to 92 K/ps, with its pressure corrected to DFT's, to 45% of their starting temperature, and then to 300 K in a few ps. VASP, in r²SCAN+rVV10 without spin, then relaxed each glass's atoms and volume at 0 K. Springs kept the hot anions from pairing. So fast a quench leaves more disorder than a real glass has, and the composition may really crystallise or unmix.", "cell": "Number 4 of 6. One cell's values scatter about the glass's.", "atoms_in_the_cell": {"Al": 20, "O": 57, "Sr": 13, "Ti": 7}, "structure": {"method": "A learned potential's quench, last relaxed in r²SCAN+rVV10 by our DFT code.", "cubic_cell_side_angstrom": 11.077, "positions_angstrom": {"Al": [[5.21, 3.53, 4.56], [5.52, 9.9, 5.71], [6.82, 5.08, 1.19], [6.97, 2.93, 6.28], [9.16, 7.06, 7.54], [5.2, 1.01, 7.06], [10.36, 8.92, 1.31], [1.93, 8.5, 7.67], [7.85, 5.34, 5.51], [8.11, 1.44, 8.71], [7.43, 9.69, 8.15], [2.65, 7.81, 4.78], [6.03, 7.28, 7.28], [7.65, 0.2, 4.21], [1.17, 1.78, 10.65], [9.38, 1.09, 5.91], [10.91, 6.86, 9.92], [0.28, 5.82, 5.17], [1.78, 10.14, 2.72], [4.02, 5.49, 2.77]], "O": [[6.25, 4.55, 5.52], [6.43, 8.34, 8.69], [7.59, 6.47, 6.96], [2.88, 4.95, 9.37], [8.58, 2.79, 9.67], [3.68, 7.05, 3.55], [8.25, 4.4, 3.88], [5.52, 8.17, 5.87], [3.48, 8.24, 0.75], [5.11, 5.98, 7.91], [4.23, 11.0, 5.96], [5.97, 2.6, 3.29], [7.82, 1.77, 5.18], [4.58, 10.86, 10.76], [0.88, 7.69, 8.82], [8.14, 6.79, 4.38], [1.6, 0.34, 9.78], [6.12, 9.2, 1.31], [10.9, 1.43, 0.67], [8.94, 8.81, 7.72], [10.73, 5.1, 3.61], [9.93, 2.58, 2.91], [0.38, 0.07, 3.22], [0.92, 4.34, 5.79], [1.12, 7.07, 4.39], [7.49, 3.42, 1.29], [0.92, 9.77, 6.96], [0.98, 9.2, 1.51], [0.58, 5.68, 11.04], [10.84, 1.97, 5.6], [2.54, 2.61, 0.26], [6.67, 2.07, 7.83], [3.98, 1.1, 8.32], [9.45, 1.06, 7.64], [3.03, 5.1, 1.31], [8.4, 3.98, 6.64], [6.35, 5.76, 10.75], [3.77, 4.25, 4.0], [3.23, 9.25, 8.66], [10.01, 7.74, 2.61], [10.21, 6.55, 6.24], [9.12, 10.72, 4.97], [8.1, 0.94, 2.67], [0.63, 3.26, 9.86], [5.71, 5.56, 2.43], [8.4, 5.92, 1.44], [6.5, 10.66, 7.0], [3.31, 10.84, 2.19], [5.16, 2.42, 5.94], [2.7, 7.43, 6.49], [7.86, 10.88, 9.41], [9.52, 6.14, 9.03], [9.35, 10.33, 1.32], [1.66, 2.44, 3.71], [10.11, 8.16, 10.83], [6.34, 10.2, 4.19], [2.19, 9.44, 4.26]], "Sr": [[10.57, 8.87, 5.09], [7.04, 4.61, 8.8], [1.96, 0.44, 5.63], [10.51, 3.57, 7.75], [3.3, 5.01, 6.81], [7.68, 7.78, 10.82], [4.23, 6.94, 9.92], [1.48, 6.9, 1.95], [10.65, 10.11, 9.0], [3.56, 2.24, 2.3], [6.11, 7.82, 3.47], [7.1, 0.28, 0.57], [9.82, 3.79, 0.34]], "Ti": [[2.06, 4.4, 10.77], [10.16, 0.76, 2.19], [0.22, 3.17, 4.26], [7.81, 2.87, 3.01], [3.34, 10.9, 9.37], [4.35, 9.68, 1.11], [9.2, 6.14, 3.07]]}}, "density": {"method": "The volume that VASP's r²SCAN+rVV10 gave after the learned potential's quench.", "known_error": "It was 4% from the measured density (root mean square) in 45 oxide glasses and dense films.", "g_per_cm3": 3.57}, "thermal_conductivity": {"method": "Calculated by the harmonic theory of Allen and Feldman, in r²SCAN+rVV10 without spin, by our plane-wave PAW DFT code. That relaxed the cell's atoms again at its volume, to 0.003 eV/Å, and found its force constants by perturbation theory, at 500 eV and Γ. They were interpolated to 4×4×4 wavevectors, with the long-ranged forces of the Born charges. A mode's diffusivity sums its couplings to the others by the heat flux, and we gave that sum's delta function a Gaussian's standard deviation of 1.2 meV, which is four spacings of the lower half of the modes. The modes have Bose–Einstein statistics, and the structure is frozen at every temperature. Anharmonicity, the long free paths of sound waves, any electrons' heat and a film's interfaces are left out.", "known_error": "It usually reads low, and it failed its check on films. For about 55 bulk oxide glasses at room temperature, it gave a median 0.8 of the measured value, and 0.65 to 1.1 for eight in ten. About a quarter of those were measured as diffusivities, which we multiplied by our own heat capacities. For 19 oxide and nitride films the median was 0.8 too, but that range was 0.5 to 1.6, and it predicted the changes between one laboratory's films no better than assuming none. In–Zn and In–Ga–Zn oxides read 0.45 to 0.75, and no oxide of Hf or Zr could be checked. Other temperatures are nearly unchecked, and the cold values can be much lower still, as Si₃N₄'s was at 100 K.", "at_300_k_w_per_m_k": 0.794, "along_x_y_and_z_at_300_k_w_per_m_k": [0.726, 0.87, 0.786], "by_temperature_w_per_m_k": {"100 K": 0.41, "150 K": 0.559, "200 K": 0.664, "250 K": 0.739, "300 K": 0.794, "400 K": 0.865, "500 K": 0.906, "600 K": 0.932}}, "dielectric_response": {"method": "Perturbation theory in r²SCAN+rVV10 by our DFT code, on a shifted 2×2×2 mesh, with the ions' part from the harmonic modes at Γ. One soft mode can dominate that part in a cell.", "known_error": "These weren't themselves checked against measurements. In 356 oxide cells both constants were a median 2% above those of a method in VASP, whose static constant erred by about 25% against measured oxides. That one was 1.6 to 1.8 times too high for five of nine films with much La or Zr, and only 0.4 to 0.6 of the four highest measured constants, those of Nb₂O₅, SrTa₂O₆, LaLuO₃ and a bismuth borate.", "electronic_dielectric_constant": 3.06, "static_dielectric_constant": 10.1, "mean_born_charges_e": {"Al": 2.62, "O": -1.94, "Sr": 2.49, "Ti": 3.73}}, "run_times": ["r²SCAN+rVV10 relaxation, perturbation theory with a field and Allen–Feldman sums in our DFT code (97 atoms): 427 s on 16 vCPUs (AMD EPYC)."]}